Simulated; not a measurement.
{"material": "amorphous SiO₂/largely crystalline HfO₂ with an oxide layer of 75% C and 25% Ag", "family": "dipole layers between amorphous silica and largely crystalline hafnia", "design": {"dopant": "C", "codopant": "Ag", "share": 25}, "added_cations_1e14_per_cm2": {"Ag": 1.81, "C": 5.44}, "method": "Learned potentials made this structure. NEP89 quenched the two films, and PET-MAD relaxed them, and then, with every mass set to 25 u, melted the middle of the stack at 5000 K, held it at 3200 K for 4.5 ps, cooled it to 1400 K in 9 ps and then to 100 K, and relaxed it. r²SCAN at 500 eV (PAW, Γ point, dipole correction) then relaxed it for up to 12 steps, towards 0.12 eV/Å. Atoms tagged 0 stayed where the potentials put them, and those tagged 2 moved as one body. The undoped stacks' and crystalline oxides' values were calculated beforehand in the DFT code, with the same PAW files. A threshold shift is the vacuum step of a blank, which is the same stack with a layer of HfO₂, less this stack's. In trials with C alone, no chain of bonds joined the silica to the hafnia in 12 of 16 cells. The shift of such a cell is that of two separate faces with the oxide between them, and not of a bonded gate stack. About half of the carbon was free CO₂.", "check_against_measurements": "This method missed its check: for six elements, differences between mean shifts were 0.32 V off, where 0.25 was allowed and predicting no change gives 0.44. That supports a large change's direction, and not its size. The other quantities are unchecked. No measured shift was compared for Ag. No measured shift was compared for C.", "limits": "There is no silicon channel, gate metal or fixed charge, and the layer was put at the interface by hand. The potentials have no explicit long-range electrostatics. PET-MAD's energies favour large dipoles more than r²SCAN's do, so it probably exaggerates differences between layers. The slab's free faces can set its gap. The melt's height is fixed by an assumed volume for each oxide, which the added thickness mostly repeats.", "note": "This is one small glass. Its step scatters from glass to glass by 0.6 to 1.2 V, depending on the layer, so only the mean of many is a prediction. A state's shares are as the DFT code divides it among the atoms, and another division would give other shares.", "zero_of_the_shifts": "The blank only adds HfO₂ to HfO₂, which should shift nothing, yet its vacuum step lies 0.26 ± 0.05 V from that of the stack with no layer, for an unknown cause. So the zero of these shifts is unsure by about that much, and those from the blank were mostly more negative than the measured ones.", "threshold_shift_of_all_cells_V": {"mean": -0.97, "standard_error": 0.121, "cells": 117, "mean_from_the_stack_with_no_layer": -0.696}, "left_out_of_the_mean_because": "the gap was under 0.2 eV", "r2SCAN": {"vacuum_step_hafnia_less_silica_eV": 0.036, "slab_gap_eV": 0.028, "highest_filled_state_shares": {"O": 0.82, "Si": 0.0, "Hf": 0.04, "C": 0.0, "Ag": 0.14}, "lowest_empty_state_shares": {"O": 0.81, "Si": 0.0, "Hf": 0.03, "C": 0.0, "Ag": 0.16}, "threshold_shift_V": -1.858, "largest_force_left_eV_per_angstrom": 1.188, "dopants": {"Ag": {"effective_coordination_number": 2.95, "oxygen_bond_angstrom": 2.28, "share_of_its_oxygens_on_Si": 0.17, "share_of_its_oxygens_on_Hf": 0.5}, "C": {"effective_coordination_number": 2.3, "oxygen_bond_angstrom": 1.216, "share_of_its_oxygens_on_Si": 0.07, "share_of_its_oxygens_on_Hf": 0.43}}, "Si_O_Si_bridges": 46, "oxygens_on_one_Si": 3, "O_O_bonds": 0}, "structure_from_the_learned_potentials": {"cell_angstrom": [10.5, 10.5, 30.0], "elements": "O O Si O O O O O O Si Si Si Si O O Si O Si O O O Si Si O O Si O O Si O O O O Si O Si Si O O Si O O O O O O O O Si O O O Si O O O O Si Si Si Si O Si Si O O O O O Si O O Hf O O Hf O Hf Hf O O O Hf Hf O O Hf O Hf O Hf O O O Hf O Hf O O O O O Hf O O O O O O O O O O O O O O O O Hf O O Hf Hf O O O Hf O O Hf Hf O O O Hf O O Hf Hf O Hf Hf Hf C C C O C O O O O O Ag O O O C C O O O Ag O", "tags": "110010010100100011101110111010101001111001101001011001010110000100111010212121212121211122222212111112212222111211112111111211222211222212212122111111111111111111111", "positions_angstrom": [[0.812, 2.948, 12.469], [4.383, 8.439, 9.982], [0.344, 5.976, 6.292], [9.718, 9.804, 5.48], [6.686, 2.86, 10.459], [4.152, 6.838, 7.978], [7.251, 0.693, 5.364], [9.531, 4.489, 11.131], [0.529, 8.757, 7.599], [6.938, 9.982, 11.409], [0.458, 9.596, 8.971], [3.5, 6.407, 6.552], [5.59, 5.579, 11.894], [6.832, 5.11, 6.842], [0.654, 3.058, 8.023], [5.507, 4.121, 6.71], [6.869, 10.288, 9.836], [9.436, 8.478, 11.182], [7.829, 5.494, 9.259], [6.113, 8.684, 7.984], [2.05, 2.319, 10.245], [5.742, 3.778, 9.704], [8.475, 5.629, 10.777], [4.323, 5.068, 6.095], [0.21, 8.886, 12.131], [1.656, 9.488, 11.646], [8.13, 1.011, 14.696], [5.189, 3.599, 8.218], [0.695, 2.075, 9.333], [5.562, 2.706, 5.838], [7.214, 5.689, 11.801], [8.28, 10.356, 7.568], [7.568, 0.729, 12.128], [6.818, 10.139, 8.251], [4.544, 0.043, 5.448], [2.094, 2.107, 11.894], [4.709, 3.121, 13.567], [5.475, 9.604, 12.0], [9.6, 9.262, 9.775], [5.759, 1.071, 6.002], [3.595, 9.379, 7.599], [4.952, 7.023, 12.148], [6.076, 2.282, 13.553], [9.48, 6.137, 7.221], [3.49, 2.583, 12.597], [8.721, 3.647, 7.572], [3.735, 7.748, 5.59], [1.666, 9.302, 10.024], [0.486, 8.895, 5.965], [9.965, 2.111, 10.416], [9.44, 6.908, 10.862], [1.92, 6.02, 6.769], [4.563, 8.34, 8.403], [8.7, 2.83, 12.9], [1.916, 9.595, 5.52], [5.031, 5.012, 10.453], [0.292, 7.362, 5.395], [4.434, 8.438, 11.589], [7.594, 1.713, 13.379], [8.717, 0.44, 6.096], [3.476, 9.358, 5.97], [0.119, 4.393, 5.813], [10.071, 3.192, 6.807], [9.825, 3.042, 11.761], [9.642, 1.796, 6.095], [0.574, 0.648, 8.595], [2.956, 8.696, 12.196], [1.826, 0.522, 12.133], [6.732, 7.061, 16.98], [8.234, 5.179, 7.709], [7.96, 8.761, 11.745], [5.866, 0.78, 7.598], [6.642, 5.922, 23.109], [9.928, 1.401, 17.161], [4.893, 7.035, 22.818], [6.443, 6.887, 19.177], [6.64, 4.549, 24.581], [4.79, 4.524, 20.526], [1.394, 3.258, 24.209], [6.596, 8.435, 20.62], [3.144, 4.549, 24.58], [4.835, 0.401, 18.932], [8.393, 8.508, 24.205], [3.189, 1.801, 19.307], [1.396, 9.763, 22.622], [10.33, 2.978, 20.763], [6.586, 1.5, 19.116], [10.139, 0.364, 20.901], [3.142, 5.922, 23.106], [3.142, 9.799, 24.581], [10.143, 0.675, 23.105], [10.143, 4.551, 24.582], [3.143, 2.108, 24.636], [6.643, 7.358, 24.634], [1.38, 9.552, 20.484], [1.394, 4.513, 22.625], [10.28, 6.825, 19.393], [10.377, 5.768, 21.014], [5.1, 4.632, 13.098], [8.415, 7.641, 19.098], [6.379, 5.765, 20.931], [8.391, 4.513, 22.626], [8.393, 3.258, 24.208], [3.113, 8.449, 20.773], [10.143, 2.11, 24.633], [3.142, 7.358, 24.631], [4.893, 1.786, 22.818], [10.143, 7.361, 24.633], [1.515, 0.441, 19.035], [4.794, 8.136, 18.93], [1.496, 5.654, 18.927], [8.391, 9.763, 22.621], [6.765, 1.544, 17.141], [10.164, 8.393, 20.762], [6.66, 0.453, 20.932], [3.188, 0.491, 20.966], [8.392, 7.037, 22.817], [3.129, 5.777, 20.99], [5.253, 2.84, 19.618], [8.266, 0.506, 16.62], [8.384, 0.235, 18.916], [8.315, 2.978, 19.018], [10.282, 1.703, 19.278], [6.642, 0.672, 23.108], [4.318, 3.321, 15.166], [3.073, 3.241, 20.711], [10.142, 9.801, 24.574], [1.394, 8.508, 24.205], [4.892, 9.76, 22.624], [1.394, 1.79, 22.818], [8.4, 9.387, 20.48], [1.28, 4.244, 20.442], [4.894, 4.511, 22.623], [6.644, 2.108, 24.634], [6.643, 9.799, 24.58], [4.893, 8.506, 24.207], [1.457, 2.87, 18.813], [8.392, 1.789, 22.817], [3.142, 0.672, 23.109], [3.081, 6.986, 19.319], [1.392, 7.038, 22.816], [4.855, 9.556, 20.46], [10.142, 5.923, 23.109], [4.894, 3.257, 24.207], [8.334, 4.271, 18.755], [0.952, 6.038, 13.296], [3.465, 9.2, 15.101], [1.354, 8.138, 18.931], [7.618, 7.822, 16.447], [8.51, 7.359, 15.67], [10.451, 5.879, 13.784], [7.234, 4.869, 18.595], [1.97, 4.942, 15.83], [3.783, 2.635, 17.223], [7.931, 5.297, 15.338], [4.653, 5.656, 18.896], [3.086, 6.726, 16.794], [7.603, 9.09, 16.694], [3.756, 2.397, 16.001], [2.526, 5.813, 16.332], [2.304, 9.202, 15.175], [3.217, 1.406, 15.433], [4.616, 9.162, 15.009], [1.295, 1.254, 16.312], [9.457, 4.858, 18.603]]}, "structure_after_r2SCAN": {"cell_angstrom": [10.5, 10.5, 30.0], "elements": "O O Si O O O O O O Si Si Si Si O O Si O Si O O O Si Si O O Si O O Si O O O O Si O Si Si O O Si O O O O O O O O Si O O O Si O O O O Si Si Si Si O Si Si O O O O O Si O O Hf O O Hf O Hf Hf O O O Hf Hf O O Hf O Hf O Hf O O O Hf O Hf O O O O O Hf O O O O O O O O O O O O O O O O Hf O O Hf Hf O O O Hf O O Hf Hf O O O Hf O O Hf Hf O Hf Hf Hf C C C O C O O O O O Ag O O O C C O O O Ag O", "tags": "110010010100100011101110111010101001111001101001011001010110000100111010212121212121211122222212111112212222111211112111111211222211222212212122111111111111111111111", "positions_angstrom": [[0.844, 2.985, 12.424], [4.369, 8.458, 9.979], [0.344, 5.976, 6.292], [9.718, 9.804, 5.48], [6.553, 2.865, 10.518], [4.152, 6.838, 7.978], [7.251, 0.693, 5.364], [9.548, 4.521, 11.101], [0.529, 8.757, 7.599], [6.904, 10.027, 11.403], [0.458, 9.596, 8.971], [3.5, 6.407, 6.552], [5.587, 5.638, 11.866], [6.832, 5.11, 6.842], [0.654, 3.058, 8.023], [5.507, 4.121, 6.71], [6.846, 10.312, 9.828], [9.41, 8.514, 11.184], [7.85, 5.515, 9.249], [6.113, 8.684, 7.984], [2.065, 2.316, 10.196], [5.646, 3.784, 9.73], [8.477, 5.654, 10.769], [4.323, 5.068, 6.095], [0.185, 8.93, 12.128], [1.64, 9.496, 11.639], [8.046, 1.033, 14.611], [5.189, 3.599, 8.218], [0.697, 2.075, 9.319], [5.562, 2.706, 5.838], [7.202, 5.697, 11.763], [8.28, 10.356, 7.568], [7.511, 0.802, 12.074], [6.818, 10.139, 8.251], [4.544, 0.043, 5.448], [2.095, 2.113, 11.836], [4.676, 3.163, 13.452], [5.439, 9.662, 11.994], [9.593, 9.277, 9.766], [5.759, 1.071, 6.002], [3.595, 9.379, 7.599], [4.972, 7.082, 12.146], [6.067, 2.381, 13.552], [9.48, 6.137, 7.221], [3.527, 2.573, 12.46], [8.721, 3.647, 7.572], [3.735, 7.748, 5.59], [1.662, 9.294, 10.021], [0.486, 8.895, 5.965], [9.974, 2.129, 10.403], [9.419, 6.946, 10.869], [1.92, 6.02, 6.769], [4.563, 8.34, 8.403], [8.724, 2.848, 12.857], [1.916, 9.595, 5.52], [5.002, 5.085, 10.422], [0.292, 7.362, 5.395], [4.418, 8.479, 11.586], [7.57, 1.793, 13.31], [8.717, 0.44, 6.096], [3.476, 9.358, 5.97], [0.119, 4.393, 5.813], [10.071, 3.192, 6.807], [9.849, 3.079, 11.734], [9.642, 1.796, 6.095], [0.574, 0.648, 8.595], [2.934, 8.702, 12.199], [1.82, 0.538, 12.103], [5.904, 7.465, 16.787], [8.234, 5.179, 7.709], [7.938, 8.824, 11.739], [5.866, 0.78, 7.598], [6.064, 6.241, 22.854], [9.425, 1.528, 16.99], [4.316, 7.354, 22.563], [5.86, 7.191, 18.968], [6.063, 4.868, 24.326], [4.22, 4.802, 20.276], [0.817, 3.577, 23.954], [6.004, 8.717, 20.415], [2.566, 4.868, 24.325], [4.234, 0.677, 18.69], [7.816, 8.827, 23.95], [2.651, 2.095, 19.09], [0.818, 10.082, 22.367], [9.682, 3.334, 20.518], [5.994, 1.727, 18.806], [9.608, 0.703, 20.627], [2.564, 6.241, 22.852], [2.565, 10.118, 24.326], [9.566, 0.994, 22.85], [9.565, 4.87, 24.327], [2.566, 2.427, 24.381], [6.066, 7.677, 24.379], [0.802, 9.847, 20.221], [0.817, 4.832, 22.37], [9.676, 7.131, 19.138], [9.796, 6.075, 20.756], [5.041, 4.689, 13.05], [7.811, 7.923, 18.846], [5.825, 6.03, 20.659], [7.814, 4.832, 22.371], [7.816, 3.577, 23.954], [2.512, 8.742, 20.518], [9.566, 2.429, 24.378], [2.565, 7.677, 24.376], [4.316, 2.106, 22.564], [9.566, 7.68, 24.378], [0.985, 0.732, 18.723], [4.206, 8.427, 18.71], [0.899, 5.936, 18.688], [7.814, 10.082, 22.366], [6.215, 1.51, 16.832], [9.575, 8.702, 20.509], [6.09, 0.752, 20.648], [2.59, 0.792, 20.708], [7.815, 7.356, 22.562], [2.548, 6.07, 20.727], [4.729, 3.13, 19.343], [7.785, 0.488, 16.477], [7.81, 0.469, 18.679], [7.722, 3.25, 18.654], [9.678, 2.019, 19.028], [6.065, 0.991, 22.853], [4.103, 3.354, 15.018], [2.519, 3.538, 20.46], [9.565, 10.12, 24.32], [0.817, 8.827, 23.95], [4.315, 10.079, 22.369], [0.817, 2.109, 22.563], [7.791, 9.663, 20.266], [0.723, 4.558, 20.222], [4.316, 4.83, 22.368], [6.066, 2.427, 24.38], [6.066, 10.118, 24.325], [4.316, 8.825, 23.952], [0.859, 3.158, 18.618], [7.815, 2.108, 22.562], [2.565, 0.991, 22.854], [2.498, 7.277, 19.072], [0.815, 7.357, 22.561], [4.26, 9.842, 20.234], [9.565, 6.242, 22.854], [4.316, 3.576, 23.952], [7.751, 4.555, 18.423], [0.712, 6.134, 13.396], [3.082, 9.398, 15.075], [0.755, 8.428, 18.669], [6.911, 7.81, 16.031], [7.367, 6.962, 15.213], [10.158, 5.973, 13.756], [6.644, 5.151, 18.211], [1.429, 4.832, 15.977], [3.297, 2.853, 17.017], [5.904, 5.186, 15.982], [4.067, 5.927, 18.625], [2.35, 6.891, 16.562], [7.428, 9.01, 16.139], [3.33, 2.578, 15.802], [1.871, 5.845, 16.314], [1.918, 9.411, 15.116], [2.7, 1.678, 15.217], [4.238, 9.375, 15.027], [0.819, 1.339, 16.192], [8.868, 5.151, 18.377]]}, "run_times": ["melt and quench of 2 cells with the learned potential PET-MAD, 64 runs (165 atoms): 2,186 to 5,695 s each on 4 vCPUs (AMD EPYC, Intel Xeon).", "r²SCAN relaxation, 126 runs (165 atoms): 220 to 1,682 s each on 16 vCPUs (AMD EPYC, Intel Xeon).", "HSE06 single point, 4 runs (165 atoms): 579 to 944 s each on 16 vCPUs (AMD EPYC, Intel Xeon)."]}